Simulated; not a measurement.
{"formula": "BaNi3Ge2", "space_group": "C2/m", "property": "electric field gradients and quadrupole couplings", "method": {"name": "r²SCAN", "program": "our DFT code", "known_error": "In our tests on 74 crystals, 83 quadrupole couplings of various elements lay typically 10% from the measured ones, and within 25% four times in five, though small ones can be far off."}, "notes": ["The gradients are for atoms at rest. Vzz is the tensor's principal value of largest size. A coupling is the size of eQVzz/h, for the isotope's tabulated quadrupole moment Q (Stone, IAEA, INDC(NDS)-0833, 2021). A site's number counts its element's sites in the structure's order."], "caution": "Some of these results are doubtful; see the notes after them.", "structure": {"cell": {"a": 15.202, "b": 3.93, "c": 7.951, "beta": 113.27}, "sites": [["Ba", "4i", 0.1436, 0, 0.0612], ["Ni", "4i", 0.042, 0, 0.3991], ["Ni", "4i", 0.3116, 0, 0.5428], ["Ni", "4i", 0.416, 0, 0.3741], ["Ge", "4i", 0.185, 0, 0.65], ["Ge", "4i", 0.4728, 0, 0.7561]], "relaxed_in": "r²SCAN", "starting_structure": "a calculated one from the Alexandria database"}, "values": {"sites": {"Ba": {"Vzz_1e21_V_per_m2": -10.9, "asymmetry": 0.38, "Vzz_axis": "at 70° to its shortest bond (to Ge)", "isotope": "137Ba", "quadrupole_coupling_size_MHz": 62.0, "highest_NQR_line_MHz": 31.7}, "Ni1": {"Vzz_1e21_V_per_m2": 2.03, "asymmetry": 0.2, "isotope": "61Ni", "quadrupole_coupling_size_MHz": 7.94, "highest_NQR_line_MHz": 4.0}, "Ni2": {"Vzz_1e21_V_per_m2": -2.98, "asymmetry": 0.73, "isotope": "61Ni", "quadrupole_coupling_size_MHz": 11.7, "highest_NQR_line_MHz": 6.34}, "Ni3": {"Vzz_1e21_V_per_m2": -0.76, "asymmetry": 0.1, "isotope": "61Ni", "quadrupole_coupling_size_MHz": 2.96, "highest_NQR_line_MHz": 1.48}, "Ge1": {"Vzz_1e21_V_per_m2": -2.9, "asymmetry": 0.64, "isotope": "73Ge", "quadrupole_coupling_size_MHz": 13.7, "highest_NQR_line_MHz": 2.21}, "Ge2": {"Vzz_1e21_V_per_m2": 5.84, "asymmetry": 0.4, "isotope": "73Ge", "quadrupole_coupling_size_MHz": 27.7, "highest_NQR_line_MHz": 4.55}}}, "ground_state": {"method": "r²SCAN", "program": "our DFT code", "energy_above_hull_meV_per_atom": 61, "magnetic_order": "none"}, "notes_on_the_results": {"notes": ["The gradient at Ni1, Ni2 and Ni3 is less sure than the known error says. In our repeats of gradients over 0.3 × 10²¹ V/m² that passed our other checks, our DFT code's and VASP's sizes differed by over a quarter at 17 of 48 sites of Ni and 12 of 44 of Ir, against 4% of all others.", "At Ni1, Ni2, Ni3, Ge1 and Ge2, a coarser mesh of k-points may change the gradient by up to a quarter, or by 0.04 × 10²¹ V/m² where it is small.", "The remaining notes are on the crystal's structure and ground state.", "Another structure of this formula, one built by analogy with a form of SrNi₃Ge₂, in space group P6_3/mmc, lies 38 meV per atom below the crystal."]}, "run_times": {"this_property": ["Our DFT code, r²SCAN single point with electric field gradients, 2 runs (12 atoms): 33 s (450 k-points) and 58 s (864 k-points) on 16 vCPUs (Intel Xeon)."]}}